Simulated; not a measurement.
{"formula": "Sc3Zr3Al2", "space_group": "Pmmm", "property": "relaxed structure and formation energy", "method": {"name": "r²SCAN", "program": "dft", "known_error": "On alloys and other crystals with few anions or none in our tests, it missed measured formation enthalpies by 0.05 eV per atom and volumes by 1.5% on average. Its competing phases and elements may have used any of our builds. Put on one zero, their energies agreed within 0.13 meV per atom in nine of ten, but about one magnetic run in fifty ended in another state."}, "notes": ["A learned potential took the relaxation's first steps, and DFT finished it. No distortion of lower symmetry was looked for, except any that an order of spins or orbitals brings, so the crystal may be unstable against one.", "The hull is built from a list of measured and predicted phases of these elements, in the same method. Most of those were relaxed by a learned potential and then loosely by DFT, which in a few left the potential's cell as it was.", "In our tests the cohesive energies of 22 transition metals missed by 0.4 eV per atom on average, and a compound carries its elements' errors in proportion.", "The states at the Fermi level are averaged over about 0.1 eV.", "A label such as Sc1 counts that element's sites, in the structure's order.", "The formation energy is relative to hcp Sc (ferromagnetic in r²SCAN, unlike the real metal; the moments lower that metal by about 40 meV per Sc atom), ω-Zr (lower in r²SCAN than its usual form) and fcc Al.", "Our list of phases has no other structure of this formula, so none was compared."], "caution": "Some of these results are doubtful; see the notes after them.", "structure": {"cell": {"a": 4.373, "b": 4.412, "c": 8.78}, "sites": [["Sc", "1a", 0, 0, 0], ["Sc", "2s", 0.5, 0, 0.2496], ["Zr", "1c", 0, 0, 0.5], ["Zr", "1f", 0.5, 0.5, 0], ["Zr", "1h", 0.5, 0.5, 0.5], ["Al", "2r", 0, 0.5, 0.2509]], "relaxed_in": "r²SCAN", "before_relaxation": {"source": "a calculated one from the Alexandria database", "space_group": "Pmmm", "cell": {"a": 4.364, "b": 4.405, "c": 8.764}, "sites": [["Sc", "1a", 0, 0, 0], ["Sc", "2s", 0.5, 0, 0.2489], ["Zr", "1c", 0, 0, 0.5], ["Zr", "1f", 0.5, 0.5, 0], ["Zr", "1h", 0.5, 0.5, 0.5], ["Al", "2r", 0, 0.5, 0.2505]]}}, "values": {"formation_energy_eV_per_atom": -0.265, "energy_above_hull_meV_per_atom": 37, "cohesive_energy_eV_per_atom": 4.81, "band_gap_eV": 0.0, "states_at_fermi_level_per_eV_per_atom": 0.84, "unenhanced_sommerfeld_coefficient_mJ_per_K2_per_mol_of_atoms": 1.98, "density_g_per_cm3": 4.53, "volume_Å3_per_atom": 21.17, "magnetic_order": "antiferromagnetic", "kind_of_order_is_decided_in_this_method": false, "net_moment_μB_per_formula_unit": 0.0, "dimensions_of_bonding": 3, "is_polar": false, "nearest_neighbours_Å": {"Zr–Al": 3.09, "Sc–Sc": 3.1, "Sc–Zr": 3.1}, "neighbours": {"Sc1": "4 Sc at 3.10 Å, 4 Zr at 3.11 Å and 4 Al at 3.12 Å [cuboctahedron]", "Sc2": "2 Sc at 3.10 Å, 6 Zr (2 at 3.10 and 4 at 3.11 Å) and 4 Al at 3.11 Å [cuboctahedron]", "Zr1": "4 Sc at 3.10 Å, 4 Zr at 3.11 Å and 4 Al at 3.11 Å [cuboctahedron]", "Zr2": "4 Al at 3.10 Å and 8 Sc at 3.11 Å [cuboctahedron]", "Zr3": "4 Al at 3.09 Å, 4 Zr at 3.11 Å and 4 Sc at 3.11 Å [cuboctahedron]", "Al": "6 Zr (2 at 3.09, 2 at 3.10 and 2 at 3.11 Å) and 6 Sc (4 at 3.11 and 2 at 3.12 Å) [cuboctahedron]"}, "lowest_mixture_of_other_formulas": [{"formula": "Sc3Al", "space_group": "P6_3/mmc", "share_of_atoms": 0.5, "formation_energy_eV_per_atom": -0.295, "structure_is_from": "the Materials Project"}, {"formula": "Zr3Al", "space_group": "Pm-3m", "share_of_atoms": 0.5, "formation_energy_eV_per_atom": -0.309, "structure_is_from": "the Materials Project"}], "energy_above_that_mixture_meV_per_atom": 37}, "notes_on_the_results": {"notes": ["The relaxed crystal is itself among the listed phases, one from Alexandria.", "The magnetic order is undecided, since the lowest states are too close to rank with confidence. DFT often gives a metal weak moments that the real one lacks, so this one's may not be real."]}, "run_times": {"relaxation_and_ground_state": ["The learned potential PET-MAD, first guess at the structure, which DFT may not use (8 atoms): 14 s on 4 vCPUs (AMD EPYC).", "r²SCAN single point, 12 runs (8 atoms): from 8 s (180 k-points, light settings) to 27 s (180 k-points, spin-polarised, light settings) on 4 vCPUs (AMD EPYC), summing to 3.6 min.", "r²SCAN single point, 13 runs (spin-polarised): from 15 s (16 atoms, 108 k-points, light settings) to 88 s (16 atoms, 112 k-points, light settings) on 16 vCPUs (AMD EPYC), summing to 6.7 min.", "r²SCAN relaxation (8 atoms, 216 k-points, spin-polarised, 4 steps): 19 s on 16 vCPUs (AMD EPYC).", "r²SCAN single point with band energies (16 atoms, 256 k-points, bands at 160 k-points, spin-polarised): 49 s on 16 vCPUs (AMD EPYC).", "Together these used 2.4 vCPU-hours."]}}